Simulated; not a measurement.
{"formula": "ZnCo2O4", "space_group": "Fd-3m", "property": "the electronic and static permittivities, Born charges and optical vibrations at Γ", "method": {"name": "the dielectric response, starting from the crystal as relaxed in HSE06+D3", "program": "our DFT code", "run_in": "HSE06+D3", "as_run": ["Our DFT code calculated the response to a field and the vibrations at Γ by perturbation theory in HSE06+D3, for the relaxed crystal. The force constants come from a coarser k-mesh than usual, and are corrected by the change that r²SCAN shows between the two."], "by_quantity": ["birefringence: HSE06+D3, of the electrons alone, at long wavelengths; in size", "refractive index: HSE06+D3, of the electrons alone, at long wavelengths"], "in_general": "Perturbation theory gives the electronic permittivity and, except in most magnets, the Born charges. Where it can't take the ground state's functional, another stands in. Harmonic vibrations give the ions' part. Against measurements, r²SCAN's electronic permittivity was typically 5% off (HSE06's 2%), at worst 31% high or 66% low, and the top frequency 3%. Across 120 crystals, r²SCAN's static permittivity was typically 4% off below 20, and 21% above. Our DFT code gives the electrons' response and force constants. A repeat uses VASP. Our own scripts take slopes where runs give only forces or Berry phases, impose symmetry and sum rules, find the modes, and apply Gonze and Lee's formulas."}, "notes": ["Our DFT code calculated the response to a field and the vibrations at Γ by perturbation theory in HSE06+D3, for the relaxed crystal. The force constants come from a coarser k-mesh than usual, and are corrected by the change that r²SCAN shows between the two."], "values": {"electronic_permittivity": 5.22, "static_permittivity": 8.3, "refractive_index": 2.284, "birefringence": 0, "lowest_optical_vibration_at_Γ_in_cm⁻¹": 194, "highest_vibration_at_Γ_without_the_longitudinal_shift_in_cm⁻¹": 766, "highest_vibration_at_Γ_with_the_longitudinal_shift_in_cm⁻¹": 766}, "structure": {"origin_choice": 2, "cell": {"a": 8.006}, "sites": [["Zn", "8a", 0.125, 0.125, 0.125], ["Co", "16d", 0.5, 0.5, 0.5], ["O", "32e", 0.2644, 0.2644, 0.2644]], "relaxed_in": "HSE06+D3", "starting_structure": "a calculated one from the Materials Project"}, "notes_on_the_results": {"notes": ["Electronic permittivity ε∞, with the ions held: 5.22. Well below the gap and above the vibrations, the mean gives a refractive index of 2.284.", "Born charges in e, as means over directions: Zn +2.28, Co +2.46 (principal values +1.76, +1.76 and +3.84), O −1.80.", "Static permittivity, with the ions free and the cell held: 8.27. Of the 3.05 that the ions add to the mean, 1.62 comes from the vibration at 598 cm⁻¹ (kinetic energy 71% O and 29% Co), 0.79 from that at 211 cm⁻¹ (63% Zn, 26% Co and 11% O) and 0.43 from that at 705 cm⁻¹ (83% O and 16% Co). The polar vibrations' mean frequency, weighted by what each adds and taken over inverse squares, is 354 cm⁻¹.", "Optical vibrations at Γ, without the longitudinal shift, in cm⁻¹: 194 (×3), 211* (×3), 256 (×3), 389 (×2), 412* (×3), 500 (×3), 505, 536 (×2), 557 (×2), 558 (×3), 568 (×3), 598* (×3), 673 (×3), 705* (×3), 734, 766. Those marked * are infrared-active. The lowest one's kinetic energy is 95% Zn, and the highest one's 100% O. With the field that a long polar wave brings, the polar vibrations reach 764 cm⁻¹ at most, so the highest frequency is still the 766 of one that isn't polar."]}, "run_times": {"this_calculation": ["Our DFT code, HSE06+D3 DFPT Γ-point phonons with their ground state (14 atoms, 4×4×4 k-mesh): 2.8 min on 16 vCPUs (Intel Xeon).", "Our DFT code, r²SCAN DFPT Γ-point phonons with their ground state (14 atoms, 4×4×4 k-mesh): 27 s on 4 vCPUs (AMD EPYC).", "Our DFT code, r²SCAN DFPT Γ-point phonons with their ground state (14 atoms, 5×5×5 k-mesh): 19 s on 16 vCPUs (AMD EPYC).", "Our DFT code, HSE06 single point (14 atoms, 4×4×4 k-mesh): 21 s on 16 vCPUs (Intel Xeon).", "Our DFT code, HSE06 DFPT permittivity and Born charges with their ground state (14 atoms, 4×4×4 k-mesh): 2.5 min on 16 vCPUs (Intel Xeon).", "Together these used 96 vCPU-minutes."]}}